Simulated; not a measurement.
{"formula": "BiNbO4", "space_group": "Pnna", "property": "core-level shift in X-ray photoemission", "of": {"line": "Bi 4f", "reference": "bismuth, in space group 166"}, "method": {"name": "r²SCAN without spin–orbit coupling, with a core electron taken out of one atom in a supercell of 96 atoms, and the valence electrons relaxed (ΔSCF). Our own script subtracts the reference crystal's result", "program": "VASP 6.6.1, with our DFT code and pydefect 0.10.1 for a charged supercell's images", "known_error": "In our tests on 16 lines of oxides with a gap, 11 shifts were 0.4 to 1.5 eV above the measured ones, by 1.1 on average, and the others, which were Ti's and those of the narrow-gap Bi₂O₂Se, were up to 0.8 below them."}, "notes": ["The hole leaves the supercell charged. The screening part includes a correction of +0.34 eV for its periodic images, with the electrons' permittivity of 5.4 to 5.8 that our DFT code gives in r²SCAN.", "Counted from the valence band's top, as the known error's measurements of such crystals are too, a shift tells as much of that top as of the atom's charge. Counted from the Fermi level, as most spectra are, the line would lie higher by up to that top's real distance from the conduction band. The top is r²SCAN's, whose error differs between kinds of state, so a small shift between two crystals with unlike tops may be the functional's.", "A positive shift is a higher binding energy than the reference's. The initial-state part is from the level's depth in the ground state, and the screening part is positive where the hole is screened less well than in the reference. Satellites, vibrations and surfaces are left out.", "The level's depth is from the crystal's own cell, and the screening part from two runs of the supercell with the same settings, with the hole and without. There the hole's atom is a species of its own, and the others may have softer PAW files.", "The reference was calculated at its measured structure.", "The remaining notes are on the crystal's structure and ground state.", "With spin–orbit coupling a gap in r²SCAN is usually too narrow, so it needn't be nearer the real one than the gap without."], "caution": "Some of these results are doubtful; see the notes after them.", "structure": {"cell": {"a": 5.71, "b": 11.728, "c": 5.016}, "sites": [["Bi", "4c", 0.25, 0, 0.2183], ["Nb", "4d", 0.6511, 0.25, 0.25], ["O", "8e", 0.0826, 0.0985, 0.914], ["O", "8e", 0.1429, 0.6943, 0.0041]], "relaxed_in": "r²SCAN", "starting_structure": "a measured one from the Crystallography Open Database"}, "values": {"binding_energy_from_the_valence_band_top_eV": 157.01, "binding_energy_shift_eV": 0.01, "initial_state_part_eV": -1.27, "screening_part_eV": 1.27, "counted_from": "the valence band's top", "reference_counted_from": "the Fermi level"}, "ground_state": {"method": "r²SCAN", "program": "our DFT code", "energy_above_hull_meV_per_atom": 0, "magnetic_order": "none"}, "notes_on_the_results": {"notes": ["In the supercell of the reference, bismuth, the hole raises the Fermi level by 0.3 eV, so these energies may all be too low by up to that much.", "The remaining notes are on the crystal's structure and ground state.", "Without spin–orbit coupling, a wide gap in r²SCAN of an oxide of Bi is typically within about 10% of the measured edge of absorption."]}, "run_times": {"this_property": ["Our DFT code, r²SCAN DFPT permittivity and Born charges with their ground state (24 atoms, 24 k-points, 24-point k-mesh for the density and further k-points of its own for the field's response): 25 s on 16 vCPUs (AMD EPYC).", "pydefect, image-charge correction: 2 s on 4 vCPUs (AMD EPYC).", "Its runs, timed or not, include those on its reference."]}}